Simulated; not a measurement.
{"step": "SiH2* → SiH* + H*", "face": "Ni(111)", "about": "Part of a network of reactions for the thermal atomic layer deposition of Ni on itself. The slab was cut from the crystal at rev-vdW-DF2's lattice (a = 3.497 Å), and is 6.1 Å thick, with its lowest 50% of atoms held. It's a magnet in rev-vdW-DF2, with up to 0.7 μB on an atom, and the learned potentials that proposed its structures take no spin. In rev-vdW-DF2's tests of this slab with Cl, CO and an adatom, a finer k-mesh than the energies' moved an energy of adsorption by up to 0.01 eV (0.8%), a wider cell (where the site was the same) by 0.007 eV (0.4%), and more held layers by 0.01 eV (0.6%), where the percentages are of those energies' mean size. r²SCAN+rVV10 makes the clean slab a stronger magnet than rev-vdW-DF2 does (0.81 μB an atom against 0.65), and can stand apart on it: counted from CH₄ and H₂, it puts a C atom 0.48 eV higher, against at most 0.13 on the pure metals without spin.", "method": "Plane-wave PAW DFT in our DFT code. rev-vdW-DF2 made the structures and vibrations, from starts that learned potentials proposed, and r²SCAN+rVV10, optB88-vdW and RPBE are single points on those structures. optB88-vdW is close kin to rev-vdW-DF2, so their agreement shows little, and RPBE has no dispersion, so it binds large fragments too weakly. A star marks what is adsorbed. Each fragment is alone in its cell on a clean face, where a film that grows is crowded and rough. Energies are electronic, with no zero-point energy unless they say so. The slab is Ni64, with its lowest 32 atoms held, in a cell of 0.85 nm² by 22.5 Å, with a dipole correction. Its k-mesh is 2×2 shifted for structures and 3×3 shifted for energies, which are extrapolated from a Gaussian smearing of 0.2 eV. Each energy had a search for lower electronic states. rev-vdW-DF2's also tested for a magnet, and the other methods have spin only where it found one. Wavenumbers are with the slab held still, so by the reduced mass the stretch of a bond to one of its atoms is too low, by up to about half where that atom is much the lighter. Reactants and products are each at their lowest found, and apart, from runs that aren't among those timed here. Atoms count as bonded within 1.22 times the sum of their covalent radii plus 0.1 Å, and hollows of different stacking aren't told apart.", "search": "The learned potential PET-MAD began 18 scans and 40 guesses with the bonds half made, and refined the lowest, which it also tried at 24 other places. Another learned potential climbed from 32 copies of the lowest tops. DFT tried 2 of the lowest paths, and a lower one may exist. Moves between sites and conformers are taken to be faster than the step. One calculator jumped between all these structures, which is the likely cause of any warning on its trajectory's energy.", "known_errors": ["Against 15 barriers of small molecules on Ru, Rh, Ir and NiAl, derived from measurements (three are those of functionals that match molecular beams, one of them RPBE), the mean absolute error was 0.41 eV (46% of the mean size) in rev-vdW-DF2, 0.50 (55%) in r²SCAN+rVV10, 0.35 (39%) in optB88-vdW and 0.16 (18%) in RPBE. On average rev-vdW-DF2 put the 7 from the gas 0.56 eV (77%) too low, the 5 splittings on the surface 0.29 eV (31%) too low and the 3 recombinations 0.28 eV (22%) too high. In rev-vdW-DF2, 29 differences between them of over 0.2 eV (0.87 on average) were 58% off, and 86% had the right sign. So rev-vdW-DF2 missed our pass mark (0.2 eV and 25%, with differences under 50% off and 85% right in sign). RPBE met it. Trends between faces are barely tested. No measured case had a halogen, a precursor or a large ligand, or was on Mo or a silicide.", "A random 162 steps were searched again on PET-MAD alone, about three times as hard and from another seed. In rev-vdW-DF2 its top was over 0.1 eV lower (about 14% of a typical barrier) in 24, and that much higher in 11. Only 10 of the lower ones were converged saddles that lead to the products, and those were at most 0.5 eV lower.", "As a test of the program alone, VASP made r²SCAN+rVV10 single points on the same structures for 1099 steps of smaller fragments without spin. Its barriers differed from our DFT code's by a mean 0.004 eV (0.6% of their mean size), and by at most 0.03."], "outcome": "The top is a saddle that was converged on DFT's forces, with a negative curvature along its mode. DFT relaxations from its two sides gave the structures before and after it. Those could stop at 0.05 eV/Å, so either may be a shelf and no true minimum.", "top_above_the_reactants_eV": {"rev-vdW-DF2": 0.0, "r²SCAN+rVV10": 0.04, "optB88-vdW": 0.02, "RPBE": 0.02, "range": "0.04 eV, of values near zero (0.04 eV without RPBE)"}, "reaction_energy_eV": {"rev-vdW-DF2": -0.33, "r²SCAN+rVV10": -0.24, "optB88-vdW": -0.32, "RPBE": -0.28, "range": "0.09 eV, 31% of their mean size (0.09 eV without RPBE)", "signs": "agree"}, "rates": {"about": "By transition-state theory, at kT/h over the highest in free energy of the top and the two sides, with no tunnelling, diffusion or count of equivalent paths. Where two fragments meet, a constant is per site, and is to be multiplied by both coverages. The adsorbate's atoms vibrate harmonically on a rigid slab, with imaginary modes and those under 50 cm⁻¹ raised to that, which understates the entropy of what is loosely bound.", "°C": [200, 300, 400], "forward": "In every method its free energy only falls, so it's at the theory's ceiling of kT/h, about 1e13 per s.", "backward": {"rev-vdW-DF2_zero_point_change_to_the_top_eV": -0.04, "rev-vdW-DF2_prefactor_over_the_top_at_300_°C_per_s": "2.0e+13", "log10_rate_constant_per_s": {"rev-vdW-DF2": [9.6, 10.3, 10.9], "r²SCAN+rVV10": [10.5, 11.1, 11.5], "optB88-vdW": [9.7, 10.4, 10.9], "RPBE": [10.1, 10.7, 11.2], "range": [0.9, 0.8, 0.6], "range_without_RPBE": [0.9, 0.8, 0.6]}}}, "in_rev-vdW-DF2": {"apart": {"SiH2*": "Si to 3 Ni; H to 1 Ni", "H*": "H to 3 Ni", "SiH*": "Si to 3 Ni"}, "along_the_path": {"before": {"eV_against_the_top_on_the_structures_mesh": -0.01, "parting_Si1–H3_Å": 1.82, "bonded": "Si to 3 Ni; H to 1 Ni"}, "top": {"eV_against_the_top_on_the_structures_mesh": 0.0, "parting_Si1–H3_Å": 2.0, "bonded": "Si to 3 Ni; H to 1 Ni"}, "after": {"eV_against_the_top_on_the_structures_mesh": -0.34, "parting_Si1–H3_Å": 3.09, "bonded": "Si to 3 Ni; H to 3 Ni"}}, "at_the_top": {"bonds_to_the_slab_Å": {"Si1–Ni(s)": [2.17, 2.19, 2.19], "H3–Ni(s)": [1.51]}, "own_bonds_Å": {"Si1–H2": 1.5}, "bader_charge_e": 0.49, "bader_charges_e": {"Si1": 1.3, "H2": -0.61, "H3": -0.2}, "work_function_eV": {"clean": 5.33, "with_it": 5.0}, "d_band_centre_of_the_bonded_atoms_when_clean_eV": -1.46, "moment_of_the_cell_μB": {"clean": 41.45, "with_it": 40.06}, "largest_move_of_a_slab_atom_Å": 0.1, "wavenumbers_cm-1": "398i 170 191 220 381 449 573 1771 2121", "structure_Å": "Si1 0.00 0.00 1.63; H2 -0.02 -0.01 3.13; H3 -1.75 -0.96 1.48; Ni(s) -1.30 -0.75 0.06; Ni(s) 0.01 1.50 0.03; Ni(s) 1.30 -0.74 0.03"}}, "run_times": ["a search for a fragment's poses with the learned potential PET-MAD (67 atoms): 173 s on 16 vCPUs (Intel Xeon).", "a search for a step's saddles with the learned potential PET-MAD (67 atoms): 447 s on 16 vCPUs (Intel Xeon).", "rev-vdW-DF2 search for a saddle and its ends in our DFT code, with the learned potential PET-MAD choosing the steps (67 atoms): 705 s on 16 vCPUs (Intel Xeon).", "rev-vdW-DF2 relaxation of a slab in our DFT code (64 atoms): 78 s on 16 vCPUs (AMD EPYC).", "rev-vdW-DF2 single point on a slab in our DFT code, with a search for lower electronic states, 3 runs (64 to 67 atoms): 145 to 227 s each on 16 vCPUs (AMD EPYC, Intel Xeon).", "r²SCAN+rVV10 single point on a slab in our DFT code, with a search for lower electronic states, 2 runs (64 to 67 atoms): 297 to 550 s each on 16 vCPUs (AMD EPYC, Intel Xeon).", "optB88-vdW single point on a slab in our DFT code, with a search for lower electronic states, 2 runs (64 to 67 atoms): 158 to 300 s each on 16 vCPUs (AMD EPYC, Intel Xeon).", "RPBE single point on a slab in our DFT code, with a search for lower electronic states, 2 runs (64 to 67 atoms): 132 to 316 s each on 16 vCPUs (AMD EPYC, Intel Xeon).", "searches for saddles and their ends with a learned potential, and not DFT (67 atoms): 11 s on one shared H100.", "rev-vdW-DF2 force constants of an adsorbate by finite differences in our DFT code (67 atoms): 545 s on 16 vCPUs (AMD EPYC)."]}